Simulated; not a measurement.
{"material": "amorphous Zr₀.₉Si₀.₁O₂ on Ga₂AsP", "family": "amorphous insulators on silicon, germanium and other cubic channels", "design": {"channel": "Ga2AsP", "host": "Zr", "guest": "Si", "share": 0.1, "nitrogen": 0}, "what": "one cell of amorphous Zr₀.₉Si₀.₁O₂", "formula": "Zr30O66Si3", "method": "Quenched from the melt with the learned potential PET-MAD, which also gave the vibrations, and relaxed with its cell in r²SCAN (our DFT code). The gap with vibrations is from one snapshot, so its difference from the gap at rest is noisy. A gap is at Γ. It passes over one filled level for every 20 anions, and up to as many empty ones that are spread over fewer than ten atoms. The optical permittivity is from r²SCAN in VASP.", "check_against_measurements": {"summary": "This method failed its check, against internal photoemission from one group on 12 channels and photoemission from seven groups on silicon. Between channels, a change in the insulator's conduction edge over the channel's valence edge was 0.68 eV off (root mean square), where 0.5 was allowed and predicting no change gives 0.70. A change of insulator was 0.69 eV off for electrons, against 0.64, and 0.87 for holes, against 0.92. Without silica, both were about twice as far off as predicting no change. Against internal photoemission, the conduction edges of insulators other than silica lay 0.5 eV too low on silicon, on average, and 0.5 eV too high on germanium. Barriers for holes were 0.7 eV too high on average, and Al₂O₃'s and HfO₂'s on silicon 0.9 to 2.3 eV too high. Nine of the alloy channels weren't compared, SiGe among them. The channel's gap, which the barrier for electrons subtracts, is unchecked, as are the density, the permittivity and the bonds.", "properties": {}}, "caveats": ["By our own rule, a cell is partly crystallised if its cations' strongest Bragg peak is over half a perfect crystal's. Glassy ones have 0.15 to 0.4 of it, and some lie between.", "The hybrid's gaps of these glasses can miss those of real films by about 2 eV either way. Silica's is 9.9 eV against a measured 8.9 (Afanas'ev and Stesmans, 2000)."], "quench_ps": 13.8, "partly_crystallised": false, "density_g_cm3": 4.751, "optical_permittivity_zz": 4.112, "gap_ev": {"r2scan": 4.343, "hse06": 5.421, "dielectric_dependent_pbe0": 6.127, "dielectric_dependent_pbe0_with_vibrations": 5.877}, "cations": {"Si": {"anions_around": 4.0, "median_bond_angstrom": 1.63}, "Zr": {"anions_around": 6.267, "median_bond_angstrom": 2.123}}, "largest_force_left_ev_angstrom": 0.056, "structure_from_learned_potential": {"lattice_angstrom": [[11.072, 0.0, 0.0], [0.0, 11.072, 0.0], [0.0, 0.0, 11.072]], "sites_fractional": [["Si", 0.9052, 0.7014, 0.6925], ["O", 0.9822, 0.3332, 0.2742], ["O", 0.5682, 0.602, 0.0158], ["O", 0.4146, 0.3033, 0.7607], ["Zr", 0.7483, 0.01, 0.9432], ["Zr", 0.4812, 0.9491, 0.4619], ["Zr", 0.2687, 0.1943, 0.7875], ["Zr", 0.382, 0.2577, 0.4163], ["O", 0.8476, 0.3096, 0.5227], ["O", 0.2313, 0.1078, 0.1252], ["O", 0.1854, 0.3692, 0.725], ["Zr", 0.9938, 0.5617, 0.0668], ["O", 0.3305, 0.5915, 0.0994], ["O", 0.3168, 0.8275, 0.6737], ["O", 0.5569, 0.755, 0.8119], ["Zr", 0.6752, 0.2761, 0.4374], ["Zr", 0.4583, 0.9157, 0.7588], ["O", 0.5573, 0.8442, 0.5933], ["Zr", 0.5037, 0.4731, 0.1456], ["O", 0.4817, 0.6216, 0.2739], ["O", 0.3958, 0.3482, 0.0747], ["O", 0.1208, 0.4377, 0.1236], ["O", 0.9814, 0.1109, 0.5748], ["O", 0.0536, 0.6981, 0.9612], ["O", 0.982, 0.8725, 0.2105], ["Zr", 0.1993, 0.963, 0.3706], ["O", 0.9298, 0.9484, 0.9804], ["O", 0.9493, 0.3286, 0.7512], ["Zr", 0.4111, 0.6832, 0.9597], ["Zr", 0.0549, 0.4379, 0.6195], ["Si", 0.1085, 0.0591, 0.6323], ["O", 0.7904, 0.1832, 0.3096], ["O", 0.8645, 0.116, 0.8338], ["O", 0.3712, 0.0672, 0.862], ["Zr", 0.3422, 0.9658, 0.0498], ["Zr", 0.837, 0.1918, 0.6687], ["O", 0.6151, 0.0384, 0.8132], ["Zr", 0.5568, 0.1913, 0.7048], ["O", 0.3379, 0.0722, 0.4037], ["O", 0.8713, 0.522, 0.1957], ["Zr", 0.9675, 0.211, 0.3989], ["O", 0.3373, 0.4024, 0.514], ["O", 0.3413, 0.5686, 0.8438], ["O", 0.2168, 0.1557, 0.6177], ["O", 0.1591, 0.9323, 0.9861], ["Zr", 0.3348, 0.4719, 0.6987], ["Zr", 0.4493, 0.5341, 0.4306], ["O", 0.599, 0.9248, 0.3325], ["O", 0.3426, 0.8263, 0.4204], ["O", 0.4513, 0.5959, 0.6081], ["O", 0.6883, 0.5674, 0.7691], ["O", 0.694, 0.854, 0.0112], ["Zr", 0.3161, 0.7123, 0.2351], ["O", 0.0663, 0.0761, 0.3198], ["O", 0.7322, 0.1181, 0.0793], ["Zr", 0.6197, 0.6757, 0.6319], ["Zr", 0.8172, 0.5698, 0.3988], ["O", 0.2682, 0.5773, 0.3659], ["O", 0.707, 0.3011, 0.7631], ["O", 0.25, 0.3171, 0.2938], ["O", 0.0373, 0.7708, 0.6856], ["O", 0.076, 0.6467, 0.2226], ["O", 0.1673, 0.2507, 0.9306], ["O", 0.4575, 0.0574, 0.6228], ["O", 0.8975, 0.3677, 0.9866], ["O", 0.1448, 0.9439, 0.5521], ["Zr", 0.06, 0.0055, 0.1222], ["O", 0.9896, 0.532, 0.4525], ["Zr", 0.1194, 0.4591, 0.324], ["Si", 0.0042, 0.7578, 0.2949], ["O", 0.5343, 0.2991, 0.55], ["Zr", 0.198, 0.7547, 0.5723], ["O", 0.6949, 0.1341, 0.5784], ["Zr", 0.6233, 0.0638, 0.2222], ["O", 0.8456, 0.7778, 0.805], ["O", 0.2276, 0.8884, 0.2073], ["O", 0.4894, 0.3866, 0.3253], ["Zr", 0.7006, 0.7, 0.924], ["O", 0.3643, 0.849, 0.9027], ["O", 0.6387, 0.58, 0.4727], ["Zr", 0.9876, 0.2214, 0.9208], ["O", 0.6537, 0.3799, 0.111], ["O", 0.0929, 0.3304, 0.4754], ["O", 0.1845, 0.576, 0.6194], ["O", 0.4846, 0.0545, 0.1187], ["O", 0.9831, 0.1688, 0.0887], ["O", 0.5467, 0.1606, 0.3585], ["O", 0.739, 0.4123, 0.3348], ["Zr", 0.0387, 0.8535, 0.8759], ["O", 0.4172, 0.8075, 0.1149], ["O", 0.8689, 0.7236, 0.3348], ["Zr", 0.2366, 0.2886, 0.1089], ["O", 0.8114, 0.6935, 0.5803], ["O", 0.9339, 0.5561, 0.7211], ["Zr", 0.8147, 0.3375, 0.1729], ["O", 0.8336, 0.5788, 0.958], ["O", 0.1012, 0.7874, 0.4026], ["Zr", 0.813, 0.4471, 0.8259], ["O", 0.0958, 0.0404, 0.777]]}, "structure_after_r2scan": {"lattice_angstrom": [[10.96, -0.272, -0.033], [-0.272, 11.007, -0.266], [-0.033, -0.266, 11.247]], "sites_fractional": [["Si", 0.9093, 0.6892, 0.6991], ["O", 0.9626, 0.319, 0.2864], ["O", 0.5608, 0.6158, 0.0115], ["O", 0.4048, 0.3218, 0.7428], ["Zr", 0.699, 0.0315, 0.9555], ["Zr", 0.4924, 0.9307, 0.4612], ["Zr", 0.2535, 0.2116, 0.7813], ["Zr", 0.3909, 0.2651, 0.3925], ["O", 0.8593, 0.3008, 0.5442], ["O", 0.2689, 0.1124, 0.1262], ["O", 0.173, 0.3723, 0.7222], ["Zr", 0.9933, 0.5606, 0.0674], ["O", 0.3148, 0.602, 0.0846], ["O", 0.3125, 0.8116, 0.6728], ["O", 0.5646, 0.7545, 0.8065], ["Zr", 0.6867, 0.2603, 0.4519], ["Zr", 0.4607, 0.9092, 0.7439], ["O", 0.5674, 0.8331, 0.5898], ["Zr", 0.4925, 0.4859, 0.1366], ["O", 0.4639, 0.6341, 0.2659], ["O", 0.3807, 0.3598, 0.062], ["O", 0.1128, 0.4396, 0.138], ["O", 0.9663, 0.0896, 0.5812], ["O", 0.0431, 0.7018, 0.9638], ["O", 0.9779, 0.8822, 0.2085], ["Zr", 0.2119, 0.9673, 0.3879], ["O", 0.9648, 0.9882, 0.9865], ["O", 0.9396, 0.3149, 0.7668], ["Zr", 0.4087, 0.6942, 0.9559], ["Zr", 0.0342, 0.4218, 0.6211], ["Si", 0.0958, 0.0466, 0.6365], ["O", 0.7938, 0.1444, 0.3458], ["O", 0.8374, 0.1057, 0.8478], ["O", 0.3854, 0.0972, 0.8085], ["Zr", 0.3645, 0.9674, 0.0631], ["Zr", 0.8284, 0.1733, 0.684], ["O", 0.6055, 0.039, 0.8047], ["Zr", 0.5312, 0.188, 0.7031], ["O", 0.3654, 0.0722, 0.3972], ["O", 0.8778, 0.523, 0.204], ["Zr", 0.9712, 0.1961, 0.4068], ["O", 0.3436, 0.4052, 0.5013], ["O", 0.3373, 0.5833, 0.8319], ["O", 0.1998, 0.153, 0.6175], ["O", 0.1833, 0.9199, 0.9918], ["Zr", 0.325, 0.4802, 0.6852], ["Zr", 0.4397, 0.5488, 0.4203], ["O", 0.6066, 0.9338, 0.3277], ["O", 0.3419, 0.8215, 0.422], ["O", 0.4491, 0.6002, 0.6028], ["O", 0.6895, 0.56, 0.7707], ["O", 0.7169, 0.8654, 0.0013], ["Zr", 0.2941, 0.7113, 0.2294], ["O", 0.0862, 0.0768, 0.3313], ["O", 0.7701, 0.1542, 0.0934], ["Zr", 0.6226, 0.6671, 0.6359], ["Zr", 0.8147, 0.573, 0.4016], ["O", 0.2521, 0.5848, 0.3662], ["O", 0.6922, 0.2923, 0.7683], ["O", 0.2389, 0.3154, 0.2899], ["O", 0.0424, 0.7615, 0.6897], ["O", 0.0779, 0.6665, 0.2085], ["O", 0.1524, 0.2465, 0.9281], ["O", 0.4593, 0.0356, 0.6076], ["O", 0.8974, 0.3608, 0.9998], ["O", 0.1456, 0.9343, 0.5587], ["Zr", 0.0872, 0.0054, 0.1325], ["O", 0.9805, 0.5251, 0.4579], ["Zr", 0.1073, 0.4476, 0.3296], ["Si", 0.0018, 0.7688, 0.288], ["O", 0.5252, 0.2755, 0.5345], ["Zr", 0.189, 0.7427, 0.5638], ["O", 0.6856, 0.1266, 0.5828], ["Zr", 0.6544, 0.0686, 0.2297], ["O", 0.8527, 0.7702, 0.8093], ["O", 0.2302, 0.8984, 0.2183], ["O", 0.4762, 0.4062, 0.3072], ["Zr", 0.7054, 0.7004, 0.9203], ["O", 0.3951, 0.8731, 0.9077], ["O", 0.6322, 0.5863, 0.4639], ["Zr", 0.9729, 0.1927, 0.9512], ["O", 0.6487, 0.4029, 0.1118], ["O", 0.0948, 0.3269, 0.4756], ["O", 0.1732, 0.5665, 0.6107], ["O", 0.5468, 0.0423, 0.0762], ["O", 0.0407, 0.1809, 0.1137], ["O", 0.5635, 0.1919, 0.3152], ["O", 0.7421, 0.3994, 0.3484], ["Zr", 0.0437, 0.8591, 0.8833], ["O", 0.4141, 0.8124, 0.1229], ["O", 0.8696, 0.7265, 0.3359], ["Zr", 0.2208, 0.2881, 0.1071], ["O", 0.8163, 0.6802, 0.5852], ["O", 0.9292, 0.5451, 0.7283], ["Zr", 0.8022, 0.348, 0.1732], ["O", 0.8251, 0.5727, 0.967], ["O", 0.1009, 0.7926, 0.3963], ["Zr", 0.8074, 0.4353, 0.8348], ["O", 0.0862, 0.0304, 0.7783]]}, "run_times": ["r²SCAN and HSE06 on the channel's crystal in our DFT code (8 atoms): 49 s on 16 vCPUs (AMD EPYC).", "melt, quench and vibrations of the glass with PET-MAD, 6 runs (99 atoms): 1,009 to 1,249 s each on 4 vCPUs (Intel Xeon).", "r²SCAN relaxation of the glass in our DFT code, 6 runs (99 atoms): 98 to 351 s each on 16 vCPUs (AMD EPYC, Intel Xeon).", "levels of the glass in our DFT code, once with HSE06 and twice with dielectric-dependent PBE0, 6 runs (99 atoms): 183 to 368 s each on 16 vCPUs (AMD EPYC).", "melt and quench of the insulator on the channel with PET-MAD, 10 runs (220 atoms): 783 to 2,062 s each on 16 vCPUs (AMD EPYC, Intel Xeon).", "r²SCAN relaxation of the stack in our DFT code, 10 runs (220 atoms): 161 to 301 s each on 16 vCPUs (AMD EPYC)."]}